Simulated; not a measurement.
{"formula": "Ba11Cd6Sb12", "space_group": "C2/m", "property": "orbital make-up of the electronic states", "method": {"name": "r²SCAN+rVV10, with Löwdin's projections of the states", "program": "our DFT code", "known_error": "In our tests on 61 crystals, our DFT code and VASP agreed within 0.05 eV on a centre and 1 point on a share nine times in ten, but another choice of orbitals often changes a share by 10 to 60% of itself, and typically moves a centre by 0.1 eV, or by 0.3 for an early metal's d and 0.7 for a metal's p."}, "notes": ["Our DFT code projects the states on free atoms' orbitals, made orthogonal by Löwdin's method, and our own script averages over energy, so counts and shares are approximate.", "A shell's centre is the mean energy of the middle 80% of its filled states, over all its element's atoms, and its marks are the means around their 10% and 90% points. Its count includes its share of the bonds, so a formally empty shell has one too.", "In our tests against measurement (in arXiv:1505.05245 and arXiv:2007.11150), r²SCAN put the d states of Zn and Cd 1.6 to 3.2 eV too high.", "Energies are from the valence-band top, and states are counted down to −17 eV. A shell may have gaps between its marks, so its centre is a mean and needn't be a level. Weight in a distant band can pull a mark far out, and the centre too.", "The shares of the highest filled and the lowest empty state are means over any states that are degenerate with them. Those within 0.3 eV can differ, since a flatter band nearby can outweigh that state.", "The rest of the states lies in shells that aren't named, such as most elements' outer s, or in no orbital, as between the atoms. Most metals' empty p shells aren't projected on, so their neighbours' counts and shares take in part of that weight.", "The empty d shell of Ba is projected on for the shares, and not for the counts.", "The d shell of Ba is wide enough to take in part of the neighbours' states, so its weight in the filled states can be too high.", "These states are calculated without spin–orbit coupling, which would split Ba 5p and Sb 5p.", "The remaining notes are on the crystal's structure and ground state.", "With spin–orbit coupling a gap in r²SCAN+rVV10 is usually too narrow, so it needn't be nearer the real one than the gap without."], "caution": "The crystal's structure or ground state is in some doubt; see the notes after the results.", "values": {"filled_shells": {"Ba 5p": {"electrons_per_atom": 6.0, "centre_eV": -13.67, "lower_mark_eV": -13.9, "upper_mark_eV": -13.3}, "Cd 4d": {"electrons_per_atom": 10.0, "centre_eV": -9.05, "lower_mark_eV": -9.5, "upper_mark_eV": -8.4}, "Sb 5s": {"electrons_per_atom": 1.8, "centre_eV": -8.58, "lower_mark_eV": -10.0, "upper_mark_eV": -6.8}, "Sb 5p": {"electrons_per_atom": 4.7, "centre_eV": -1.67, "lower_mark_eV": -3.9, "upper_mark_eV": -0.7}}, "shares_within_0.3_eV_of_the_valence_band_top_percent": {"Sb 5p": 83, "Ba 5d": 11, "Cd 4d": 1, "the rest": 4}, "shares_within_0.3_eV_of_the_conduction_band_bottom_percent": {"Ba 5d": 56, "Sb 5p": 25, "Sb 5s": 4, "the rest": 16}, "shares_of_the_highest_filled_state_percent": {"Sb 5p": 92, "Ba 5d": 3, "Cd 4d": 1, "the rest": 4}, "shares_of_the_lowest_empty_state_percent": {"Ba 5d": 62, "Sb 5p": 11, "Sb 5s": 5, "Cd 4d": 1, "the rest": 21}}, "structure": {"cell": {"a": 34.201, "b": 4.913, "c": 13.239, "beta": 109.7}, "sites": [["Ba", "2a", 0, 0, 0], ["Ba", "4i", 0.0177, 0, 0.6792], ["Ba", "4i", 0.1134, 0, 0.5095], ["Ba", "4i", 0.126, 0, 0.0204], ["Ba", "4i", 0.1989, 0, 0.3466], ["Ba", "4i", 0.2806, 0, 0.134], ["Cd", "4i", 0.2182, 0, 0.6717], ["Cd", "4i", 0.4007, 0, 0.2541], ["Cd", "4i", 0.4542, 0, 0.7612], ["Sb", "4i", 0.0862, 0, 0.2361], ["Sb", "4i", 0.1468, 0, 0.7829], ["Sb", "4i", 0.2934, 0, 0.8562], ["Sb", "4i", 0.3072, 0, 0.455], ["Sb", "4i", 0.4535, 0, 0.1201], ["Sb", "4i", 0.4579, 0, 0.493]], "relaxed_in": "r²SCAN+rVV10", "starting_structure": "a calculated one from the Materials Project"}, "ground_state": {"method": "r²SCAN+rVV10", "program": "our DFT code", "energy_above_hull_meV_per_atom": 0, "magnetic_order": "none"}, "notes_on_the_results": {"notes": ["The highest energy at which Ba 5p holds most of the states is −13.35 eV, and the next band begins 3.05 eV above that.", "The remaining notes are on the crystal's structure and ground state.", "The ground state's band edges weren't searched for again with spin–orbit coupling, so its gap with that may be too wide.", "In r²SCAN+rVV10, a gap as narrow as this crystal's is often half the real one, or less."]}, "run_times": {"this_property": ["Our DFT code, r²SCAN+rVV10 single point with density of states, 2 runs (29 atoms, 108 k-points, 720-point k-mesh for the density of states): 9.2 to 11 min each on 16 vCPUs (AMD EPYC).", "Of these, the runs added for the analysis of the shells (methods run: r²SCAN+rVV10) used 2.4 vCPU-hours.", "Of these, the runs added for the analysis of the band edges (methods run: r²SCAN+rVV10) used 2.9 vCPU-hours.", "A calculation may also rest on runs that weren't added for it."]}}